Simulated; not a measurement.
{"formula": "Sc6AgZn5", "space_group": "Cmmm", "property": "relaxed structure and formation energy", "method": {"name": "r²SCAN", "program": "dft", "known_error": "On alloys and other crystals with few anions or none in our tests, it missed measured formation enthalpies by 0.05 eV per atom and volumes by 1.5% on average. Its competing phases and elements may have used any of our builds. Put on one zero, their energies agreed within 0.13 meV per atom in nine of ten, but about one magnetic run in fifty ended in another state."}, "notes": ["A learned potential took the relaxation's first steps, and DFT finished it. No distortion of lower symmetry was looked for, except any that an order of spins or orbitals brings, so the crystal may be unstable against one.", "The hull is built from a list of measured and predicted phases of these elements, in the same method. Most of those were relaxed by a learned potential and then loosely by DFT, which in a few left the potential's cell as it was.", "In our tests the cohesive energies of 22 transition metals missed by 0.4 eV per atom on average, and a compound carries its elements' errors in proportion.", "The states at the Fermi level are averaged over about 0.1 eV.", "A label such as Sc1 counts that element's sites, in the structure's order.", "The formation energy is relative to hcp Sc (ferromagnetic in r²SCAN, unlike the real metal; the moments lower that metal by about 40 meV per Sc atom), fcc Ag and hcp Zn.", "Our list of phases has no other structure of this formula, so none was compared."], "structure": {"cell": {"a": 4.737, "b": 14.203, "c": 6.683}, "sites": [["Sc", "4k", 0, 0, 0.2542], ["Sc", "8n", 0, 0.3317, 0.2522], ["Ag", "2b", 0.5, 0, 0], ["Zn", "2c", 0.5, 0, 0.5], ["Zn", "4i", 0, 0.1672, 0], ["Zn", "4j", 0, 0.1668, 0.5]], "relaxed_in": "r²SCAN", "before_relaxation": {"source": "a calculated one from the Alexandria database", "space_group": "Cmmm", "cell": {"a": 4.756, "b": 14.283, "c": 6.732}, "sites": [["Sc", "4k", 0, 0, 0.2549], ["Sc", "8n", 0, 0.3314, 0.2531], ["Ag", "2b", 0.5, 0, 0], ["Zn", "2c", 0.5, 0, 0.5], ["Zn", "4i", 0, 0.1674, 0], ["Zn", "4j", 0, 0.1663, 0.5]]}}, "values": {"formation_energy_eV_per_atom": -0.382, "energy_above_hull_meV_per_atom": 3, "cohesive_energy_eV_per_atom": 3.25, "band_gap_eV": 0.0, "states_at_fermi_level_per_eV_per_atom": 0.73, "unenhanced_sommerfeld_coefficient_mJ_per_K2_per_mol_of_atoms": 1.73, "density_g_per_cm3": 5.2, "volume_Å3_per_atom": 18.73, "magnetic_order": "none", "dimensions_of_bonding": 3, "is_polar": false, "nearest_neighbours_Å": {"Sc–Zn": 2.87, "Sc–Ag": 2.91}, "neighbours": {"Sc1": "6 Zn (4 at 2.88 and 2 at 2.92 Å), 2 Ag at 2.91 Å and 6 Sc (1 at 3.29, 4 at 3.36 and 1 at 3.40 Å)", "Sc2": "7 Zn at 2.87 to 2.91 Å, 1 Ag at 2.92 Å and 6 Sc at 3.31 to 3.37 Å", "Ag": "8 Sc (4 at 2.91 and 4 at 2.92 Å) and 6 Zn (2 at 3.34 and 4 at 3.35 Å)", "Zn1": "8 Sc (4 at 2.88 and 4 at 2.91 Å), 2 Ag at 3.34 Å and 4 Zn at 3.35 Å", "Zn2": "8 Sc (2 at 2.88, 4 at 2.91 and 2 at 2.92 Å), 4 Zn at 3.34 Å and 2 Ag at 3.35 Å", "Zn3": "8 Sc (2 at 2.87, 2 at 2.88 and 4 at 2.89 Å) [cube]"}, "lowest_mixture_of_other_formulas": [{"formula": "ScZn", "space_group": "Pm-3m", "share_of_atoms": 0.5, "formation_energy_eV_per_atom": -0.407, "structure_is_from": "the Materials Project"}, {"formula": "Sc3AgZn2", "space_group": "P4/mmm", "share_of_atoms": 0.5, "formation_energy_eV_per_atom": -0.363, "structure_is_from": "Alexandria"}], "energy_above_that_mixture_meV_per_atom": 3}, "notes_on_the_results": {"notes": ["The relaxed crystal is itself among the listed phases, one from Alexandria.", "No lower state came from starting with parallel or opposed spins."]}, "run_times": {"relaxation_and_ground_state": ["The learned potential PET-MAD, first guess at the structure, which DFT may not use (12 atoms): 13 s on 4 vCPUs (AMD EPYC).", "r²SCAN single point, 9 runs (12 atoms): from 13 s (144 k-points, light settings) to 36 s (144 k-points, spin-polarised, light settings) on 4 vCPUs (AMD EPYC), summing to 4.0 min.", "r²SCAN single point, 2 runs (spin-polarised, light settings): 13 s (12 atoms, 144 k-points) and 20 s (24 atoms, 72 k-points) on 16 vCPUs (AMD EPYC).", "r²SCAN relaxation (12 atoms, 162 k-points, 5 steps): 12 s on 16 vCPUs (AMD EPYC).", "r²SCAN single point with band energies (12 atoms, 192 k-points, bands at 190 k-points): 16 s on 16 vCPUs (AMD EPYC).", "Together these used 33 vCPU-minutes."]}}